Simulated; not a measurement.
{"formula": "FeSe2F2", "space_group": "Cmmm", "property": "magnetic ground state among collinear orders", "method": {"name": "r²SCAN+rVV10", "program": "dft", "known_error": "On oxides and halides that come out as metals without a U in our tests, it told rightly whether a magnet has a net moment or is an antiferromagnet in 25 of 44, and gave moments to 32 of 38 that have no magnetic order. Its competing phases and elements may have used any of our builds. Put on one zero, their energies agreed within 0.13 meV per atom in nine of ten, but about one magnetic run in fifty ended in another state."}, "notes": ["The moments are spins alone, and a site's is that within a sphere whose radius is about 0.4 of its atom's shortest bond.", "Plain r²SCAN's moments in the antiferromagnetic metals that we tested were about right where the measured ones are large, but 1 to 2 μB too high where those are about 2 μB or less. Plain r²SCAN also gives moments, small or large, to many metals that have no magnetic order.", "Without a U, r²SCAN+rVV10 can turn an insulating oxide or halide with moments into a metal."], "caution": "Some of these results are doubtful; see the notes after them.", "structure": {"cell": {"a": 7.502, "b": 7.514, "c": 6.694}, "sites": [["Fe", "4e", 0.25, 0.25, 0], ["Se", "4h", 0.2348, 0, 0.5], ["Se", "4j", 0, 0.2326, 0.5], ["F", "4g", 0.1962, 0, 0], ["F", "4i", 0, 0.304, 0]], "relaxed_in": "r²SCAN+rVV10", "starting_structure": "a calculated one from the Alexandria database"}, "values": {"magnetic_order": "antiferromagnetic", "kind_of_order_is_decided_in_this_method": true, "net_moment_μB_per_formula_unit": 0.0, "site_moments_μB": {"Fe": [3.46, -3.46]}, "list_of_orders": [{"order": "the ground state's order (spins opposed in all of the Fe–Fe pairs at 3.75 Å and none at 6.69 Å)", "energy_meV_per_magnetic_atom": -96}, {"order": "spins opposed in all of the Fe–Fe pairs at 3.75 Å and all at 6.69 Å", "energy_meV_per_magnetic_atom": -89}, {"order": "spins opposed in half of the Fe–Fe pairs at 3.75 Å and none at 6.69 Å", "energy_meV_per_magnetic_atom": -43}, {"order": "spins opposed in half of the Fe–Fe pairs at 3.75 Å and all at 6.69 Å", "energy_meV_per_magnetic_atom": -41}, {"order": "parallel spins", "energy_meV_per_magnetic_atom": 0}]}, "ground_state": {"method": "r²SCAN+rVV10", "program": "dft", "energy_above_hull_meV_per_atom": 254}, "notes_on_the_results": {"notes": ["By their coarse meshes of k-points, the list's energies can be several meV off.", "The crystal's relaxation began in space group P4/mbm with 10 atoms in the primitive cell, and didn't keep that symmetry.", "Spins are opposed in all of the Fe–Fe pairs at 3.75 Å and in none at 5.31 Å. The spins form alternating (110) layers, 2.7 Å apart. In the usual tetragonal axes of the undistorted crystal, they are (100) layers. The pairs that F bridges at over 140° are Fe–F–Fe at 3.75 Å (156°), all opposed.", "This is the lowest state found from 20 collinear starts. The list's distances and energies, per Fe, are from rougher runs with fewer k-points, on one structure close to the final one. With the two compared states relaxed and with the full k-points, this state lies 92 meV per Fe below parallel spins. The list leaves out further states, from +6.2 up.", "The starting structure's symmetry leaves electrons in a partly filled degenerate level, so strains that split it were tried too, and led to this state. Parallel spins weren't found with it split alike, so the difference between the two isn't a coupling of spins alone."]}}